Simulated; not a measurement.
{"formula": "YSc", "space_group": "C2/m", "property": "altermagnetism and spin splitting", "method": {"name": "r²SCAN", "program": "dft", "known_error": "Its classing of a given order agreed with a second analysis for all 137 antiferromagnets in our tests, so it is as sure as the calculated order and structure."}, "notes": ["The remaining notes are on the crystal's structure and ground state.", "r²SCAN can give a metal moments that are too large, or that the real one lacks, and can choose the wrong order."], "caution": "The crystal's structure or ground state is in some doubt; see the notes after the results.", "structure": {"cell": {"a": 12.41, "b": 3.527, "c": 5.937, "beta": 116.61}, "sites": [["Y", "4i", 0.1159, 0, 0.2977], ["Sc", "4i", 0.3629, 0, 0.1883]], "relaxed_in": "r²SCAN", "starting_structure": "a calculated one from the Alexandria database"}, "values": {"is_altermagnet": false, "largest_spin_moment_within_a_sphere_μB": 0.24}, "ground_state": {"method": "r²SCAN", "program": "dft", "energy_above_hull_meV_per_atom": 39, "magnetic_order": "antiferromagnetic", "kind_of_order_is_decided_in_this_method": false}, "notes_on_the_results": {"notes": ["In the calculated order, spins are opposed in all of the Sc–Sc pairs at 3.22 Å and in 2/3 of the Sc–Y pairs at 3.40 Å. The real crystal's pattern can be another.", "It isn't an altermagnet, since a translation takes one spin's atoms to the other's, which makes the two spins' bands the same at every k-point. None of the orders that were searched is one.", "The remaining notes are on the crystal's structure and ground state.", "Another structure of this formula, one from Alexandria in space group Pmma, lies 9 meV per atom below the crystal.", "The magnetic order is undecided, since the lowest states are too close to rank with confidence."]}}